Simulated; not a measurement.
{"formula": "SnSiSe3", "space_group": "P2_1/c", "property": "point defect", "of": {"defect": "P on Si's site"}, "method": {"name": "DD-RSH-CAM supercell at one k-point, with the atoms held where r²SCAN+rVV10 left them after a search in PBEsol, and corrected for its size", "program": "VASP 6.6.1, with our DFT code for the band gap and the permittivities, and pydefect 0.10.1 for the correction", "known_error": "Seventeen donors' levels were 0.19 eV from measured ones on average, but the six deeper than 0.1 eV were 0.4 off and the worst 1.7."}, "notes": ["Charges from +1 to −1 were calculated, in a supercell of 60 atoms whose images lie 10.9 Å apart. There, at one mean-value k-point, away from Γ, VASP relaxed eleven defect structures with PBEsol, and then, with r²SCAN+rVV10, the best at each charge that the defect held. A relaxation stops, often at its first step in the second functional, once it is predicted to gain under 4 meV more in the first or 8 meV in the second, and that gain is counted. One that runs out of steps may have up to 50 meV left. The size correction (after Kumagai and Oba) uses a static permittivity of 9 to 29 by axis.", "VASP then ran DD-RSH-CAM on four of the defect's structures and on the perfect cell, with the atoms held. Those are the states that were stable in r²SCAN or might become so, and the hybrid hasn't tested any other charge. The valence-band top is the perfect cell's highest level, moved by r²SCAN's step from its k-point to the true top, and the gap of 2.4 eV is DD-RSH-CAM's by our DFT code. These values leave out spin–orbit coupling, which narrows the ground state's gap by 0.04 eV. DD-RSH-CAM's share of exact exchange falls from 100% at short range to 13% at long range, which is the inverse of the crystal's electronic permittivity, and is half way between at 0.4 Å.", "Only the nearest neighbours are listed, so longer bonds may be left out.", "The remaining notes are on the crystal's structure and ground state.", "The gap in r²SCAN+rVV10 is typically 20 to 30% too narrow, by our tests."], "values": {"host_band_gap_eV": 2.39, "stable_charges": [1, -1], "transition_levels": [{"charges": "+1/-1", "above_valence_band_eV": 1.17, "below_conduction_band_eV": 1.21}]}, "structure": {"cell": {"a": 7.502, "b": 10.893, "c": 7.007, "beta": 105.83}, "sites": [["Sn", "4e", 0.1307, 0.0617, 0.2821], ["Si", "4e", 0.3125, 0.7151, 0.4887], ["Se", "4e", 0.0481, 0.6756, 0.9072], ["Se", "4e", 0.23, 0.5156, 0.4224], ["Se", "4e", 0.5102, 0.7237, 0.8065]], "relaxed_in": "r²SCAN+rVV10", "starting_structure": "a calculated one from the Alexandria database"}, "ground_state": {"method": "r²SCAN+rVV10", "program": "our DFT code", "energy_above_hull_meV_per_atom": 10, "magnetic_order": "none"}, "notes_on_the_results": {"notes": ["As the Fermi level rises through the gap, the defect's charge goes from +1 to −1. (+1/−1) lies 1.17 eV above the valence-band top and 1.21 eV below the conduction-band bottom. It takes more than one electron at once (negative U), and there the charge 0 lies 0.21 eV higher.", "Counting from the valence-band top, the study from r²SCAN+rVV10's energies, in HSE06's gap of 2.2 eV, has (+1/−1) at 0.91 eV. That puts (+1/−1) 1.30 eV below HSE06's conduction-band bottom.", "At a charge of +1, it has 4 Se at 2.19 to 2.28 Å, where Si had 4 Se at 2.25 to 2.32 Å. At a charge of −1, it has 3 Se at 2.28 to 2.33 Å, where Si had 4 Se at 2.25 to 2.32 Å (of which 1 Se is now 3.04 Å away), and lies 0.4 Å off the site."]}, "run_times": {"this_property": ["Our DFT code, r²SCAN DFPT permittivity and Born charges with their ground state (20 atoms, 36 k-points, further k-points of its own for the field's response): 4.3 min on 16 vCPUs (Intel Xeon).", "Our DFT code, RPA@r²SCAN dielectric matrix at one q-point with its ground state (20 atoms, 2 k-points, 2,298 empty bands, 100 eV screening cutoff): 2.2 min on 16 vCPUs (Intel Xeon).", "Our DFT code, DD-RSH-CAM single point (20 atoms, 20 k-points): 3.0 min on 32 vCPUs (Intel Xeon).", "Our DFT code, DD-RSH-CAM's screened stand-in single point with band energies (20 atoms, 20 k-points, bands at 4 k-points): 5.0 min on 32 vCPUs (Intel Xeon).", "Our DFT code, r²SCAN single point (20 atoms, 20 k-points): 14 s on 4 vCPUs (AMD EPYC).", "Our DFT code, r²SCAN single point (20 atoms, 90 k-points): 15 s on 16 vCPUs (AMD EPYC).", "Our DFT code, r²SCAN single point with band energies, 6 runs (20 atoms): from 10 s (20 k-points, bands at 15 k-points) to 21 s (20 k-points, bands at 62 k-points) on 16 vCPUs, summing to 86 s.", "Our DFT code, r²SCAN single point with band energies (20 atoms, 20 k-points, bands at 4 k-points): 18 s on 4 vCPUs (AMD EPYC).", "Our DFT code, HSE06 single point with band energies (20 atoms, 20 k-points, bands at 4 k-points): 3.2 min on 32 vCPUs (Intel Xeon).", "Our DFT code, r²SCAN DFPT Γ-point phonons, permittivity and Born charges with their ground state (20 atoms, 36 k-points, further k-points of its own for the field's response): 4.3 min on 16 vCPUs (Intel Xeon).", "pydefect, finite-size charge corrections, 19 runs: 2 to 5 s each on 4 vCPUs, summing to 53 s.", "Its runs, timed or not, include those on the perfect crystal, and the semilocal search for the defect's structures."]}}